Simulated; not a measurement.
{"formula": "ZrFe6Ge6", "space_group": "P6/mmm", "property": "altermagnetism and spin splitting", "method": {"name": "r²SCAN", "program": "dft", "known_error": "Its classing of a given order agreed with a second analysis for all 137 antiferromagnets in our tests, so it is as sure as the calculated order and structure."}, "notes": ["The remaining notes are on the crystal's structure and ground state.", "r²SCAN can give a metal moments that are too large, or that the real one lacks, and can choose the wrong order."], "structure": {"cell": {"a": 5.071, "c": 8.113}, "sites": [["Zr", "1a", 0, 0, 0], ["Fe", "6i", 0.5, 0, 0.2504], ["Ge", "2c", "1/3", "2/3", 0], ["Ge", "2d", "1/3", "2/3", 0.5], ["Ge", "2e", 0, 0, 0.339]], "relaxed_in": "r²SCAN", "starting_structure": "a calculated one from the Materials Project"}, "values": {"is_altermagnet": false, "largest_spin_moment_within_a_sphere_μB": 2.54, "best_other_order_less_best_altermagnet_meV_per_magnetic_atom": -300}, "measured": ["Measured: ordered moment 1.96 μB (for Fe, 2 K, powder neutron diffraction)."], "ground_state": {"method": "r²SCAN", "program": "dft", "energy_above_hull_meV_per_atom": 0, "magnetic_order": "antiferromagnetic"}, "notes_on_the_results": {"notes": ["In the calculated order, spins are parallel out to 2.54 Å, and opposed in all of the Fe–Fe pairs at 4.06 Å and in none at 4.39 Å. The real crystal's pattern can be another.", "It isn't an altermagnet, since an inversion takes one spin's atoms to the other's, which makes the two spins' bands the same at every k-point. Of the orders that were searched, the best altermagnet lies 300 meV per Fe higher. That compares the best order of each sort on the structure and k-points of the search's rougher runs, and so leaves out what each gains by relaxing."]}}